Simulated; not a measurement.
{"formula": "InGa2Sb3", "space_group": "Cc", "property": "relaxed structure and formation energy", "method": {"name": "r²SCAN+rVV10", "program": "dft", "known_error": "On compounds with a large volume per atom in our tests, it missed measured formation enthalpies by 0.06 eV per atom and volumes by 1.7% on average. Its competing phases and elements may have used one too. Put on one zero, their energies agreed within 0.13 meV per atom in nine of ten, but about one magnetic run in fifty ended in another state."}, "notes": ["A learned potential took the relaxation's first steps, and DFT finished it. No distortion of lower symmetry was looked for, except any that an order of spins or orbitals brings, so the crystal may be unstable against one.", "The values with spin–orbit coupling rest on a further run, with no atom moved. All the others leave it out.", "The hull is built from a list of measured and predicted phases of these elements, in the same method. Most of those were relaxed by a learned potential and then loosely by DFT, which in a few left the potential's cell as it was.", "A label such as Ga1 counts that element's sites, in the structure's order.", "The formation energy is relative to fcc In, α-Ga and rhombohedral Sb.", "Our list of phases has no other structure of this formula, so none was compared.", "Its two gaps alone don't show whether spin–orbit coupling has inverted the bands.", "With spin–orbit coupling a gap in r²SCAN+rVV10 is usually too narrow, unless the bands are inverted, so it needn't be nearer the real one than the gap without."], "caution": "Some of these results are doubtful; see the notes after them.", "values": {"formation_energy_eV_per_atom": -0.197, "energy_above_hull_meV_per_atom": 7, "cohesive_energy_eV_per_atom": 3.05, "band_gap_eV": 0.32, "gap_is_direct": true, "least_direct_gap_eV": 0.32, "density_g_per_cm3": 5.65, "volume_Å3_per_atom": 30.37, "magnetic_order": "none", "formation_energy_with_spin_orbit_eV_per_atom": -0.198, "band_gap_with_spin_orbit_eV": 0.1, "least_direct_gap_with_spin_orbit_eV": 0.1, "dimensions_of_bonding": 3, "is_polar": true, "nearest_neighbours_Å": {"Ga–Sb": 2.64, "In–Sb": 2.8}, "neighbours": {"In": "4 Sb (1 at 2.80 and 3 at 2.81 Å) [tetrahedron]", "Ga1": "4 Sb (1 at 2.64, 2 at 2.65 and 1 at 2.66 Å) [tetrahedron]", "Ga2": "4 Sb at 2.64 to 2.67 Å [tetrahedron]", "Sb1": "2 Ga at 2.64 Å and 2 In at 2.80 and 2.81 Å", "Sb2": "3 Ga (1 at 2.65, 1 at 2.66 and 1 at 2.67 Å) and 1 In at 2.81 Å", "Sb3": "3 Ga (2 at 2.65 and 1 at 2.66 Å) and 1 In at 2.81 Å"}, "lowest_mixture_of_other_formulas": [{"formula": "GaSb", "space_group": "F-43m", "share_of_atoms": 0.667, "formation_energy_eV_per_atom": -0.206, "structure_is_from": "the Materials Project"}, {"formula": "InSb", "space_group": "F-43m", "share_of_atoms": 0.333, "formation_energy_eV_per_atom": -0.201, "structure_is_from": "the Materials Project"}], "energy_above_that_mixture_meV_per_atom": 7}, "structure": {"cell": {"a": 7.64, "b": 13.249, "c": 7.629, "beta": 109.3}, "sites": [["In", "4a", 0, 0.0855, 0], ["Ga", "4a", 0.0002, 0.4168, -0.0002], ["Ga", "4a", 0.4995, 0.246, 0.9993], ["Sb", "4a", 0.3652, 0.4079, 0.1119], ["Sb", "4a", 0.3684, 0.2412, 0.6294], ["Sb", "4a", 0.3898, 0.0817, 0.1312]], "relaxed_in": "r²SCAN+rVV10", "before_relaxation": {"source": "a calculated one from the Alexandria database", "space_group": "Cc", "cell": {"a": 7.772, "b": 13.478, "c": 7.768, "beta": 109.37}, "sites": [["In", "4a", 0, 0.0856, 0], ["Ga", "4a", 0, 0.4171, 0.0005], ["Ga", "4a", 0.4994, 0.2464, 0.9995], ["Sb", "4a", 0.3655, 0.4084, 0.1126], ["Sb", "4a", 0.3688, 0.2414, 0.6297], ["Sb", "4a", 0.3895, 0.0821, 0.1318]]}}, "notes_on_the_results": {"notes": ["With a gap as narrow as this crystal's, r²SCAN+rVV10 can put the wrong valley lowest, as it does in Ge.", "No moments survive from a start with parallel spins.", "The band gap is direct, at Γ.", "In r²SCAN+rVV10, a gap as narrow as this crystal's is often half the real one, or less."]}, "run_times": {"relaxation_and_ground_state": ["The learned potential PET-MAD, first guess at the structure, which DFT may not use (12 atoms): 11 s on 4 vCPUs (Intel Xeon).", "r²SCAN+rVV10 single point, 4 runs (12 atoms): from 8 s (36 k-points, light settings) to 25 s (3×3×3 k-mesh, spin-polarised) on 4 vCPUs, summing to 71 s.", "r²SCAN+rVV10 single point (12 atoms, 5×5×5 k-mesh): 9 s on 16 vCPUs (AMD EPYC).", "r²SCAN+rVV10 relaxation (12 atoms, 60 k-points, 4 steps): 12 s on 16 vCPUs (AMD EPYC).", "r²SCAN+rVV10 single point with band energies, 2 runs (12 atoms, 4×4×4 k-mesh): 10 s (bands at 16 k-points) and 21 s (bands at 94 k-points) on 16 vCPUs (AMD EPYC).", "r²SCAN+rVV10 single point with band energies (12 atoms, 4×4×4 k-mesh, bands at 5 k-points): 17 s on 4 vCPUs (AMD EPYC).", "r²SCAN+rVV10+SOC single point with band energies, 2 runs (12 atoms, 36 k-points): 24 s (with a search for the band edges over many further k-points) and 36 s (bands at 10 k-points) on 16 vCPUs (AMD EPYC).", "Together these used 36 vCPU-minutes."]}}